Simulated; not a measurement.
{"formula": "BaCr2As2", "space_group": "I4/mmm", "property": "surface energy and work function", "of": {"face": "(1 0 1)", "termination": "half a plane of Ba, with Cr at 0.99 Å beneath it as cut"}, "method": {"name": "r²SCAN on a slab", "program": "dft", "known_error": "In our r²SCAN tests on four faces of Fe and Ni, work functions were 0.25 to 1.0 eV too low, and Fe's mean surface energy matched measurement; other magnets' are untested."}, "notes": ["The slab was started in the crystal's magnetic order, and no other was tried at the face.", "The surface stress is rough: in our test on one face of a metal, it went from 0.8 to 1.9 N/m with the mesh and the thickness.", "The moments are sizes, for each element's outermost atoms, however deep those lie. Each is within a sphere whose radius is about 0.4 of its atom's shortest bond, so a change in that bond at the face changes the value by that alone.", "The cut leaves half of one plane on each side, and a face that ends in a whole plane can have very different values.", "The cut breaks 14.1 Ba–As (3.47 Å), 7.0 Cr–As (2.53 Å) and 7.0 Cr–Cr (2.95 Å) bonds per nm², for the two new faces together.", "The slab is bare and stoichiometric. A learned potential (PET-OMat) chose its cut and starting positions, from which r²SCAN relaxed it. A reconstruction may have been missed, and no other thickness was tried.", "The remaining notes are on the crystal's structure and ground state.", "r²SCAN can give a metal moments that are too large, or that the real one lacks, and can choose the wrong order.", "r²SCAN's large moments on Cr made several metals' volumes over 5% too large in our tests."], "values": {"surface_energy_J_per_m2": 0.97, "work_function_eV": 2.51, "tensile_surface_stress_averaged_over_directions_N_per_m": 0.1, "outer_atoms_move_out_from_slab_middle_A": {"Ba": -0.31}, "moment_within_spheres_of_topmost_atoms_μB": {"Cr": 3.31}, "their_moment_within_spheres_in_the_crystal_μB": {"Cr": 3.17}}, "structure": {"cell": {"a": 4.177, "c": 12.958}, "sites": [["Ba", "2a", 0, 0, 0], ["Cr", "4d", 0, 0.5, 0.25], ["As", "4e", 0, 0, 0.3595]], "relaxed_in": "r²SCAN", "starting_structure": "a calculated one from the Materials Project", "slab": {"atoms": 60, "thickness_A": 11.9, "surface_cell": {"a": 8.35, "b": 13.61, "gamma": 90.0}}}, "ground_state": {"method": "r²SCAN", "program": "dft", "energy_above_hull_meV_per_atom": 0, "magnetic_order": "antiferromagnetic"}, "notes_on_the_results": {"notes": ["Another cut of this face gives 0.95 J/m²."]}, "run_times": {"this_property": ["The learned potential PET-OMat, first guess at the structure, which DFT may not use (10 atoms): 7 s on 4 vCPUs (Intel Xeon).", "The learned potential PET-OMat, screening and relaxations of candidate slabs, 3 runs (at most 96 atoms): from 52 s (1 face) to 1.8 min (12 faces) on 16 vCPUs, summing to 4.1 min.", "r²SCAN relaxation in a fixed cell, 4 runs (spin-polarised, cell with vacuum, 5 steps): from 37 s (20 atoms, 49 k-points) to 4.2 min (60 atoms, 15 k-points) on 16 vCPUs (AMD EPYC), summing to 6.9 min.", "r²SCAN single point, 8 runs (spin-polarised): from 27 s (10 atoms, 858 k-points) to 5.0 min (60 atoms, 28 k-points, cell with vacuum) on 16 vCPUs (AMD EPYC), summing to 11 min.", "Together these used 5.9 vCPU-hours.", "These runs were for 4 cuts of its faces together."]}}